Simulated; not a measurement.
{"material": "amorphous Sn₅₄Zn₄₆ oxide", "family": "amorphous oxide semiconductors", "design": {"base": "Zn", "second": "Sn", "second_percent": 54, "third": null, "third_percent": 0, "fourth": null, "fourth_percent": 0}, "nominal_atomic_percent": {"O": 60.63, "Sn": 21.26, "Zn": 18.11}, "method": "One cell of this glass, which learned potentials quenched from the melt and DFT then relaxed. One cell's values scatter about the glass's. Springs kept the hot anions from pairing. So fast a quench leaves more disorder than a real glass has, and the composition may really crystallise or unmix. VASP then calculated the cells in r²SCAN+rVV10 at one k-point, without spin. A cell counts as relaxed if no force is over 0.15 eV/Å. A learned potential proposes how the ions follow a strain or a field, and directions in which it slides are pinned. That can leave one cell's modulus a fifth too high. The moduli are Voigt's averages, an upper bound. Neighbours are counted within 1.32 times the cation's usual distance to its three nearest anions, and their means are over the cations. The mean bond length averages each kind of bond's median. The formation energy is from the elements' crystals and molecules, whose runs had their own cutoff and k-meshes, with no correction. The electrons' responses are plain r²SCAN's. The spectrum is of independent electrons on a finer mesh, with the empty bands raised by HSE06's shift. Tauc's line is fitted where α is 30,000 to 200,000 per cm, and no gap is given where it ends well below the cells' lowest transitions. The index is at 633 nm, from ε∞ in a finite field, with that spectrum's dispersion.", "check_against_measurements": {"summary": "Against measurements on dense films and bulk glasses of oxides and oxynitrides, this method's mean error, and its root-mean-square error in a change, were: density 1% low and 5% (45 cases); Young's modulus 18% low and 21% (29 cases); index 1% high and 3% (34 cases); dielectric constant κ 3% low and 37% (76 cases); Tauc gap 13% low and 23% (31 cases, and 1 with no value). Over amorphous materials of all sorts, they were 1% high and 2% for 50 bond lengths, and 1% high and 13% for 53 coordination numbers. No formation energy or thermal conductivity was compared.", "properties": {"density": {"bar": "met", "least_change_taken_as_resolved": "12%"}, "Young's modulus": {"bar": "missed, with an error in a change of 21% (23% among films), against a bar of 11% and 64% for predicting no change", "least_change_taken_as_resolved": "26%"}, "refractive index": {"bar": "missed, with an error in a change of 4.1% among films, against a bar of 3.5% and 19% for predicting no change", "least_change_taken_as_resolved": "7%"}, "dielectric constant κ": {"bar": "missed, with an error in a change of 37% (45% among films), against a bar of 15% and 90% for predicting no change", "least_change_taken_as_resolved": "57%"}, "mean bond length": {"bar": "missed, with an error in a change of 2.7% among films, against a bar of 2% and 22% for predicting no change", "least_change_taken_as_resolved": "4%"}, "mean coordination number": {"bar": "missed, with an error in a change of 13% (15% among films), against a bar of 10% and 69% for predicting no change", "least_change_taken_as_resolved": "17%"}}}, "atoms_in_the_cell": {"O": 60, "Sn": 21, "Zn": 18}, "density_g_per_cm3": 6.374, "youngs_modulus_gpa": 103.421, "mean_coordination": 5.359, "mean_bond_length_angstrom": 2.048, "formation_energy_ev_per_atom": -1.685, "bulk_modulus_gpa": 88.653, "shear_modulus_gpa": 39.608, "failures": [], "structure_from_the_learned_potential": {"cubic_cell_side_angstrom": 10.633, "positions_angstrom": {"O": [[8.34, 1.16, 10.142], [7.627, 4.14, 5.623], [9.766, 0.537, 3.275], [5.023, 5.403, 7.578], [2.785, 7.483, 3.84], [5.502, 4.697, 0.069], [8.369, 7.646, 2.753], [7.302, 9.635, 4.068], [8.045, 10.143, 1.438], [2.469, 8.345, 6.416], [2.411, 4.644, 10.033], [2.893, 2.408, 1.218], [9.174, 9.69, 5.746], [7.677, 2.435, 2.022], [2.858, 7.359, 0.952], [5.298, 1.539, 0.157], [8.249, 5.908, 0.482], [7.416, 6.372, 8.269], [2.57, 5.053, 2.328], [5.286, 1.423, 3.147], [7.553, 7.158, 5.462], [9.972, 7.528, 7.628], [7.184, 1.52, 4.889], [0.916, 2.85, 6.444], [4.932, 2.943, 5.395], [5.337, 7.015, 2.714], [5.137, 9.697, 1.893], [1.924, 6.008, 7.834], [1.662, 2.605, 3.771], [8.126, 9.765, 8.105], [3.969, 7.471, 9.191], [5.131, 4.269, 2.913], [0.622, 10.109, 7.631], [10.163, 4.478, 4.467], [5.727, 9.709, 9.598], [3.267, 0.393, 8.109], [10.405, 3.107, 1.544], [6.107, 7.41, 0.183], [8.993, 8.423, 10.203], [1.455, 8.547, 9.619], [4.827, 9.476, 4.791], [10.087, 4.593, 7.769], [10.284, 7.598, 4.637], [3.172, 3.101, 7.466], [2.809, 4.928, 5.149], [5.94, 0.255, 6.917], [10.622, 5.938, 2.341], [0.192, 8.644, 1.955], [0.752, 2.431, 9.088], [6.098, 2.431, 8.462], [7.744, 4.921, 2.966], [0.039, 6.262, 10.226], [0.958, 9.873, 4.741], [3.164, 0.878, 5.333], [9.047, 1.93, 7.128], [4.978, 6.597, 5.283], [3.241, 10.186, 0.12], [0.283, 0.575, 0.569], [8.446, 3.782, 9.852], [2.568, 10.445, 2.751]], "Sn": [[2.067, 6.644, 9.821], [0.831, 4.2, 2.916], [2.784, 2.929, 5.427], [7.639, 9.873, 10.097], [9.553, 7.273, 1.151], [4.998, 0.819, 8.879], [5.608, 6.191, 9.31], [4.458, 8.554, 0.408], [9.226, 1.199, 1.437], [3.961, 5.766, 3.669], [6.713, 3.302, 3.772], [0.364, 8.605, 6.24], [2.865, 9.367, 4.528], [9.061, 5.635, 9.18], [7.932, 0.42, 6.503], [9.565, 3.568, 6.099], [4.003, 0.795, 1.603], [5.18, 0.877, 5.147], [6.167, 8.007, 4.226], [1.562, 4.076, 8.202], [9.352, 9.205, 3.697]], "Zn": [[6.651, 0.098, 2.597], [10.319, 9.019, 8.959], [9.404, 2.307, 9.018], [1.287, 2.206, 0.294], [6.554, 5.667, 6.279], [3.744, 4.112, 0.898], [8.178, 8.027, 7.091], [6.625, 2.963, 10.311], [1.444, 9.665, 0.755], [8.691, 4.146, 1.345], [3.343, 6.43, 6.539], [5.101, 3.5, 7.302], [2.626, 9.245, 8.217], [8.995, 6.124, 4.066], [6.487, 5.862, 1.625], [1.044, 0.807, 3.51], [1.489, 1.178, 7.653], [1.531, 7.213, 2.469]]}}, "structure_relaxed_by_dft": {"cubic_cell_side_angstrom": 10.645, "positions_angstrom": {"O": [[8.331, 1.161, 10.156], [7.637, 4.144, 5.631], [9.782, 0.528, 3.271], [5.034, 5.408, 7.591], [2.797, 7.498, 3.835], [5.512, 4.713, 0.072], [8.383, 7.655, 2.759], [7.314, 9.646, 4.089], [8.053, 10.151, 1.444], [2.476, 8.355, 6.424], [2.419, 4.651, 10.042], [2.89, 2.413, 1.22], [9.195, 9.701, 5.754], [7.684, 2.448, 2.011], [2.886, 7.35, 0.948], [5.291, 1.552, 0.157], [8.26, 5.922, 0.475], [7.424, 6.385, 8.284], [2.572, 5.065, 2.339], [5.287, 1.42, 3.148], [7.562, 7.169, 5.474], [9.977, 7.542, 7.648], [7.198, 1.528, 4.876], [0.91, 2.845, 6.448], [4.927, 2.94, 5.411], [5.353, 7.019, 2.722], [5.139, 9.708, 1.891], [1.922, 6.017, 7.84], [1.671, 2.612, 3.777], [8.132, 9.782, 8.118], [3.975, 7.482, 9.188], [5.131, 4.267, 2.931], [0.626, 10.113, 7.639], [10.175, 4.465, 4.467], [5.728, 9.732, 9.61], [3.272, 0.401, 8.121], [10.413, 3.1, 1.55], [6.121, 7.434, 0.174], [9.007, 8.44, 10.227], [1.455, 8.553, 9.64], [4.836, 9.49, 4.799], [10.097, 4.614, 7.759], [10.3, 7.589, 4.653], [3.169, 3.116, 7.479], [2.815, 4.933, 5.159], [5.947, 0.264, 6.919], [10.631, 5.938, 2.34], [0.201, 8.645, 1.965], [0.746, 2.44, 9.097], [6.116, 2.439, 8.472], [7.753, 4.923, 2.969], [0.045, 6.262, 10.239], [0.952, 9.873, 4.741], [3.161, 0.872, 5.343], [9.046, 1.927, 7.126], [4.986, 6.608, 5.294], [3.237, 10.2, 0.121], [0.264, 0.568, 0.547], [8.464, 3.791, 9.85], [2.57, 10.462, 2.758]], "Sn": [[2.074, 6.651, 9.827], [0.832, 4.201, 2.914], [2.783, 2.932, 5.44], [7.642, 9.878, 10.114], [9.568, 7.281, 1.153], [5.005, 0.833, 8.888], [5.616, 6.201, 9.322], [4.461, 8.569, 0.4], [9.23, 1.201, 1.438], [3.969, 5.774, 3.68], [6.726, 3.302, 3.762], [0.369, 8.602, 6.253], [2.869, 9.378, 4.534], [9.077, 5.649, 9.182], [7.938, 0.411, 6.496], [9.574, 3.568, 6.106], [4.001, 0.799, 1.603], [5.182, 0.882, 5.149], [6.176, 8.016, 4.238], [1.556, 4.084, 8.215], [9.377, 9.208, 3.707]], "Zn": [[6.655, 0.085, 2.608], [10.33, 9.042, 8.978], [9.406, 2.29, 9.022], [1.282, 2.2, 0.292], [6.567, 5.671, 6.291], [3.751, 4.116, 0.899], [8.178, 8.04, 7.105], [6.637, 2.967, 10.329], [1.439, 9.679, 0.765], [8.703, 4.153, 1.332], [3.353, 6.436, 6.553], [5.105, 3.508, 7.315], [2.626, 9.26, 8.233], [9.017, 6.122, 4.066], [6.509, 5.884, 1.626], [1.044, 0.816, 3.529], [1.486, 1.176, 7.66], [1.548, 7.207, 2.46]]}}, "run_times": ["melt and quench on the learned potential PET-MAD-S 1.6 (with VASP's single points, to correct its pressure), 4 runs (99 atoms): 2,059 to 3,746 s each on 16 vCPUs (AMD EPYC, Intel Xeon).", "r²SCAN+rVV10 relaxation in VASP, 6 runs (99 atoms): 673 to 1,259 s each on 16 vCPUs (AMD EPYC, Intel Xeon).", "r²SCAN response to a field in VASP, 4 runs (99 atoms): 1,350 to 4,463 s each on 16 vCPUs (AMD EPYC, Intel Xeon).", "r²SCAN+rVV10 force constants in VASP, 4 runs (99 atoms): 1,572 to 2,468 s each on 16 vCPUs (AMD EPYC, Intel Xeon).", "r²SCAN+rVV10 elastic constants in VASP, 6 runs (99 atoms): 2,175 to 3,439 s each on 16 vCPUs (AMD EPYC, Intel Xeon).", "HSE06 levels in VASP, 4 runs (99 atoms): 197 to 436 s each on 16 vCPUs (AMD EPYC, Intel Xeon).", "r²SCAN optical spectrum in VASP, 4 runs (99 atoms): 1,333 to 1,905 s each on 16 vCPUs (AMD EPYC, Intel Xeon).", "melt and quench on the learned potential PET-MAD-S 1.6, 2 runs (99 atoms): 8,709 to 11,891 s each on 4 vCPUs (AMD EPYC)."]}